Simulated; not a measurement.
{"formula": "Ba5Ta4O15", "space_group": "P-3m1", "property": "electric field gradients and quadrupole couplings", "method": {"name": "r²SCAN", "program": "dft", "known_error": "In our tests on 74 crystals, 83 quadrupole couplings of various elements lay typically 10% from the measured ones, and within 25% four times in five, though small ones can be far off."}, "notes": ["The gradients are for atoms at rest. Vzz is the tensor's principal value of largest size. A coupling is the size of eQVzz/h, for the isotope's tabulated quadrupole moment Q (Stone, IAEA, INDC(NDS)-0833, 2021). A site's number counts its element's sites in the structure's order.", "Spin–orbit coupling is left out, which can move the gradients at and beside Ta. In our tests it moved some heavy elements' by next to nothing, and Bi's in Bi₂Se₃ by over half.", "The remaining notes are on the crystal's structure and ground state.", "In a wide-gap oxide of Ti, V, Nb, Ta, Mo or W, the gap in r²SCAN is typically 0 to 15% below the measured edge of absorption, by our tests.", "With spin–orbit coupling a gap in r²SCAN is usually too narrow, so it needn't be nearer the real one than the gap without."], "values": {"sites": {"Ba1": {"Vzz_1e21_V_per_m2": -3.0, "asymmetry": 0.0, "isotope": "137Ba", "quadrupole_coupling_size_MHz": 17.1, "highest_NQR_line_MHz": 8.56}, "Ba2": {"Vzz_1e21_V_per_m2": -4.53, "asymmetry": 0.0, "isotope": "137Ba", "quadrupole_coupling_size_MHz": 25.8, "highest_NQR_line_MHz": 12.9}, "Ba3": {"Vzz_1e21_V_per_m2": 1.15, "asymmetry": 0.0, "isotope": "137Ba", "quadrupole_coupling_size_MHz": 6.54, "highest_NQR_line_MHz": 3.27}, "Ta1": {"Vzz_1e21_V_per_m2": 20.1, "asymmetry": 0.0, "isotope": "181Ta", "quadrupole_coupling_size_MHz": 1542, "highest_NQR_line_MHz": 331}, "Ta2": {"Vzz_1e21_V_per_m2": 8.35, "asymmetry": 0.0, "isotope": "181Ta", "quadrupole_coupling_size_MHz": 640, "highest_NQR_line_MHz": 137}, "O1": {"Vzz_1e21_V_per_m2": 2.92, "asymmetry": 0.03, "Vzz_axis": "at 12° to its shortest bond (to Ta)", "isotope": "17O", "quadrupole_coupling_size_MHz": 1.81, "highest_NQR_line_MHz": 0.543}, "O2": {"Vzz_1e21_V_per_m2": -1.73, "asymmetry": 0.31, "Vzz_axis": "at right angles to c", "isotope": "17O", "quadrupole_coupling_size_MHz": 1.07, "highest_NQR_line_MHz": 0.316}, "O3": {"Vzz_1e21_V_per_m2": 2.07, "asymmetry": 0.12, "Vzz_axis": "towards a neighbouring Ta", "isotope": "17O", "quadrupole_coupling_size_MHz": 1.28, "highest_NQR_line_MHz": 0.383}}}, "structure": {"cell": {"a": 5.8, "c": 11.849}, "sites": [["Ba", "1a", 0, 0, 0], ["Ba", "2d", "1/3", "2/3", 0.2114], ["Ba", "2d", "1/3", "2/3", 0.5679], ["Ta", "2c", 0, 0, 0.3137], ["Ta", "2d", "1/3", "2/3", 0.8962], ["O", "3e", 0.5, 0, 0], ["O", "6i", 0.1633, 0.8367, 0.3859], ["O", "6i", 0.1689, 0.8311, 0.8093]], "relaxed_in": "r²SCAN", "starting_structure": "a measured one from the Crystallography Open Database"}, "ground_state": {"method": "r²SCAN", "program": "dft", "energy_above_hull_meV_per_atom": 0, "magnetic_order": "none"}, "notes_on_the_results": {"notes": ["By Löwdin's projections, O1's p orbital along the axis of Vzz holds 1.63 electrons, and the two across it 1.69 each on average; O2's p orbital along the axis of Vzz holds 1.64 electrons, and the two across it 1.62 each on average; O3's p orbital along the axis of Vzz holds 1.63 electrons, and the two across it 1.67 each on average. These counts move charge from anions to cations, so they compare only between sites with like neighbours, and to about 0.03 electron. So small an imbalance says little about the gradient."]}, "run_times": {"this_property": ["r²SCAN single point with electric field gradients (24 atoms, 196 k-points): 6 s on 16 vCPUs (AMD EPYC).", "r²SCAN single point (24 atoms, 196 k-points): 7 s on 16 vCPUs (AMD EPYC).", "Together these used 3.5 vCPU-minutes."]}}